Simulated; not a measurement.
{"formula": "Y3Rh8Pt", "space_group": "R-3m", "property": "relaxed structure and formation energy", "method": {"name": "r²SCAN", "program": "dft", "known_error": "On alloys and other crystals with few anions or none in our tests, it missed measured formation enthalpies by 0.05 eV per atom and volumes by 1.5% on average. Its competing phases and elements may have used any of our builds. Put on one zero, their energies agreed within 0.13 meV per atom in nine of ten, but about one magnetic run in fifty ended in another state."}, "notes": ["A learned potential took the relaxation's first steps, and DFT finished it. No distortion of lower symmetry was looked for, except any that an order of spins or orbitals brings, so the crystal may be unstable against one.", "The values with spin–orbit coupling rest on a further run, with no atom moved. All the others leave it out.", "The hull is built from a list of measured and predicted phases of these elements, in the same method. Most of those were relaxed by a learned potential and then loosely by DFT, which in a few left the potential's cell as it was.", "In our tests the cohesive energies of 22 transition metals missed by 0.4 eV per atom on average, and a compound carries its elements' errors in proportion.", "The states at the Fermi level are averaged over about 0.1 eV.", "A label such as Y1 counts that element's sites, in the structure's order.", "The formation energy is relative to hcp Y (ferromagnetic in r²SCAN, unlike the real metal; the moments lower that metal by about 40 meV per Y atom), fcc Rh and fcc Pt.", "Our list of phases has no other structure of this formula, so none was compared."], "values": {"formation_energy_eV_per_atom": -0.666, "energy_above_hull_meV_per_atom": 0, "cohesive_energy_eV_per_atom": 5.8, "band_gap_eV": 0.0, "states_at_fermi_level_per_eV_per_atom": 0.74, "unenhanced_sommerfeld_coefficient_mJ_per_K2_per_mol_of_atoms": 1.75, "density_g_per_cm3": 10.32, "volume_Å3_per_atom": 17.23, "magnetic_order": "none", "formation_energy_with_spin_orbit_eV_per_atom": -0.663, "band_gap_with_spin_orbit_eV": 0.0, "states_at_fermi_level_with_spin_orbit_per_eV_per_atom": 0.78, "dimensions_of_bonding": 3, "is_polar": false, "nearest_neighbours_Å": {"Rh–Rh": 2.6, "Rh–Pt": 2.69, "Y–Rh": 3.0}, "neighbours": {"Y1": "18 Rh (6 at 3.02 and 12 at 3.38 Å) and 2 Y at 3.60 Å", "Y2": "9 Rh (6 at 3.00 and 3 at 3.34 Å), 3 Pt at 3.11 Å and 4 Y (3 at 3.38 and 1 at 3.60 Å)", "Rh1": "9 Rh (3 at 2.60, 3 at 2.64 and 3 at 3.02 Å) and 3 Y at 3.02 Å", "Rh2": "6 Rh at 2.60 to 2.64 Å, 1 Pt at 2.69 Å and 5 Y (2 at 3.00, 1 at 3.34 and 2 at 3.38 Å) [icosahedron]", "Pt": "6 Rh at 2.69 Å and 6 Y at 3.11 Å [icosahedron]"}, "lowest_mixture_of_other_formulas": [{"formula": "YRh3", "space_group": "P6_3/mmc", "share_of_atoms": 0.667, "formation_energy_eV_per_atom": -0.598, "structure_is_from": "the Materials Project"}, {"formula": "YRh2Pt", "space_group": "R-3m", "share_of_atoms": 0.333, "formation_energy_eV_per_atom": -0.774, "structure_is_by_analogy": true}], "energy_above_that_mixture_meV_per_atom": -9}, "structure": {"cell": {"a": 5.232, "c": 26.162}, "sites": [["Y", "3a", 0, 0, 0], ["Y", "6c", 0, 0, 0.1377], ["Rh", "6c", 0, 0, 0.3326], ["Rh", "18h", 0.1661, 0.8339, 0.2516], ["Pt", "3b", 0, 0, 0.5]], "relaxed_in": "r²SCAN", "before_relaxation": {"source": "a guess, made by putting other elements into another crystal's structure, and relaxing or resizing it with learned potentials", "space_group": "R-3m", "cell": {"a": 5.255, "c": 26.119}, "sites": [["Y", "3a", 0, 0, 0], ["Y", "6c", 0, 0, 0.1374], ["Rh", "6c", 0, 0, 0.3333], ["Rh", "18h", 0.1657, 0.8343, 0.2512], ["Pt", "3b", 0, 0, 0.5]]}}, "notes_on_the_results": {"notes": ["The relaxed crystal is itself among the listed phases, one built by analogy with a form of Sm₃Rh₈Pt.", "No lower state came from starting with parallel or opposed spins."]}, "run_times": {"relaxation_and_ground_state": ["The learned potential PET-MAD, first guess at the structure, which DFT may not use (12 atoms): 12 s on 4 vCPUs (Intel Xeon).", "r²SCAN single point, 17 runs (12 atoms): from 11 s (196 k-points, light settings) to 33 s (196 k-points, spin-polarised, light settings) on 4 vCPUs (AMD EPYC), summing to 6.2 min.", "r²SCAN single point, 4 runs (spin-polarised, light settings): from 13 s to 16 s (both of those: 12 atoms, 196 k-points) on 16 vCPUs (AMD EPYC), summing to 60 s.", "r²SCAN relaxation (12 atoms, 196 k-points, 5 steps): 10 s on 16 vCPUs (AMD EPYC).", "r²SCAN single point with band energies (12 atoms, 256 k-points, bands at 150 k-points): 15 s on 16 vCPUs (AMD EPYC).", "r²SCAN single point with density of states (12 atoms, 108 k-points, 864-point k-mesh for the density of states): 10 s on 16 vCPUs (AMD EPYC).", "r²SCAN+SOC single point with density of states (12 atoms, 108 k-points, 864-point k-mesh for the density of states): 26 s on 16 vCPUs (Intel Xeon).", "Together these used 58 vCPU-minutes."]}}